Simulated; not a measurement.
{"formula": "Sc8SiTe4Se3", "space_group": "R-3m", "property": "relaxed structure and formation energy", "method": {"name": "r²SCAN", "program": "dft", "known_error": "On compounds other than oxides and halides in our tests, it missed measured formation enthalpies by 0.06 eV per atom and volumes by 1.6% on average. Its competing phases and elements may have used any of our builds. Put on one zero, their energies agreed within 0.13 meV per atom in nine of ten, but about one magnetic run in fifty ended in another state."}, "notes": ["A learned potential took the relaxation's first steps, and DFT finished it. No distortion of lower symmetry was looked for, except any that an order of spins or orbitals brings, so the crystal may be unstable against one.", "The values with spin–orbit coupling rest on a further run, with no atom moved. All the others leave it out.", "The hull is built from a list of measured and predicted phases of these elements, in the same method. Most of those were relaxed by a learned potential and then loosely by DFT, which in a few left the potential's cell as it was.", "In our tests the cohesive energies of 22 transition metals missed by 0.4 eV per atom on average, and a compound carries its elements' errors in proportion.", "The states at the Fermi level are averaged over about 0.1 eV.", "A label such as Sc1 counts that element's sites, in the structure's order.", "Our list of phases has no other structure of this formula, so none was compared."], "structure": {"cell": {"a": 7.976, "c": 19.952}, "sites": [["Sc", "6c", 0, 0, 0.2614], ["Sc", "18h", 0.1603, 0.8397, 0.071], ["Si", "3a", 0, 0, 0], ["Te", "3b", 0, 0, 0.5], ["Te", "9d", 0.5, 0, 0.5], ["Se", "9e", 0.5, 0, 0]], "relaxed_in": "r²SCAN", "before_relaxation": {"source": "a calculated one from the Alexandria database", "space_group": "R-3m", "cell": {"a": 7.973, "c": 20.034}, "sites": [["Sc", "6c", 0, 0, 0.262], ["Sc", "18h", 0.1608, 0.8392, 0.0708], ["Si", "3a", 0, 0, 0], ["Te", "3b", 0, 0, 0.5], ["Te", "9d", 0.5, 0, 0.5], ["Se", "9e", 0.5, 0, 0]]}}, "values": {"formation_energy_eV_per_atom": -1.47, "energy_above_hull_meV_per_atom": 21, "cohesive_energy_eV_per_atom": 4.82, "band_gap_eV": 0.0, "states_at_fermi_level_per_eV_per_atom": 0.51, "unenhanced_sommerfeld_coefficient_mJ_per_K2_per_mol_of_atoms": 1.2, "density_g_per_cm3": 5.14, "volume_Å3_per_atom": 22.9, "magnetic_order": "none", "formation_energy_with_spin_orbit_eV_per_atom": -1.465, "band_gap_with_spin_orbit_eV": 0.0, "states_at_fermi_level_with_spin_orbit_per_eV_per_atom": 0.51, "dimensions_of_bonding": 3, "is_polar": false, "nearest_neighbours_Å": {"Sc–Si": 2.63, "Sc–Se": 2.71, "Sc–Te": 2.96}, "neighbours": {"Sc1": "3 Se at 2.71 Å and 3 Te at 2.98 Å [ScSe₃Te₃ octahedron, angles 84 to 95°]", "Sc2": "1 Si at 2.63 Å, 2 Se at 2.74 Å, 3 Te (2 at 2.96 and 1 at 3.06 Å) and 2 Sc at 3.60 Å", "Si": "6 Sc at 2.63 Å [octahedron, angles 86 to 94°]", "Te1": "6 Sc at 3.06 Å", "Te2": "6 Sc (4 at 2.96 and 2 at 2.98 Å)", "Se": "6 Sc (2 at 2.71 and 4 at 2.74 Å)"}, "lowest_mixture_of_other_formulas": [{"formula": "Sc2TeSe", "space_group": "P6_3/mmc", "share_of_atoms": 0.429, "formation_energy_eV_per_atom": -1.611, "structure_is_by_analogy": true}, {"formula": "Sc5Te6", "space_group": "P-3m1", "share_of_atoms": 0.262, "formation_energy_eV_per_atom": -1.433, "structure_is_by_analogy": true}, {"formula": "Sc4SiSe3", "space_group": "P2/c", "share_of_atoms": 0.214, "formation_energy_eV_per_atom": -1.625, "structure_is_by_analogy": true}, {"formula": "Sc5Si3", "space_group": "P6_3/mcm", "share_of_atoms": 0.095, "formation_energy_eV_per_atom": -0.81, "structure_is_from": "the Materials Project"}], "energy_above_that_mixture_meV_per_atom": 21}, "notes_on_the_results": {"notes": ["Through its 3 Te and 3 Se, Sc1 shares edges with 12 Sc, and corners with 6 Sc (Sc–Se/Te–Sc 180°). Through its 3 Te and 2 Se, Sc2 shares edges with 8 Sc, and corners with 9 Sc (Sc–Se/Te–Sc 81 to 180°). That count leaves out Si.", "The formation energy is relative to hcp Sc (ferromagnetic in r²SCAN, unlike the real metal; the moments lower that metal by about 40 meV per Sc atom), diamond Si, trigonal Te and trigonal Se.", "No lower state came from starting with parallel or opposed spins."]}, "run_times": {"relaxation_and_ground_state": ["The learned potential PET-MAD, first guess at the structure, which DFT may not use (16 atoms): 12 s on 4 vCPUs (Intel Xeon).", "r²SCAN single point, 3 runs (16 atoms): from 12 s (98 k-points, light settings) to 16 s (3×3×3 k-mesh, spin-polarised) on 4 vCPUs (AMD EPYC), summing to 43 s.", "r²SCAN single point, 9 runs: from 9 s (16 atoms, 108 k-points, spin-polarised, light settings) to 20 s (16 atoms, 700 k-points) on 16 vCPUs (AMD EPYC), summing to 1.9 min.", "r²SCAN relaxation (16 atoms, 5×5×5 k-mesh, 4 steps): 10 s on 16 vCPUs (AMD EPYC).", "r²SCAN single point with band energies (16 atoms, 5×5×5 k-mesh, bands at 90 k-points): 22 s on 16 vCPUs (AMD EPYC).", "r²SCAN single point with density of states (16 atoms, 4×4×4 k-mesh, 8×8×8 k-mesh for the density of states): 9 s on 16 vCPUs (AMD EPYC).", "r²SCAN+SOC single point with density of states (16 atoms, 4×4×4 k-mesh, 8×8×8 k-mesh for the density of states): 40 s on 16 vCPUs (AMD EPYC).", "Together these used 55 vCPU-minutes."]}}